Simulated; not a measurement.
{"formula": "Ba8Sr2In", "space_group": "P-1", "property": "a calculation that gave no result", "of": {"calculation": "the spins' linear response", "settings": {"transition": "Néel", "functional": "r2SCAN"}}, "method": {"name": "the spins' linear response, for the crystal as relaxed in r²SCAN", "program": "dft"}, "caution": "The crystal's structure or ground state is in some doubt; see the notes after the results.", "structure": {"cell": {"a": 6.796, "b": 7.906, "c": 12.429, "alpha": 85.34, "beta": 74.61, "gamma": 89.62}, "sites": [["Ba", "2i", 0.0897, 0.6274, 0.8528], ["Ba", "2i", 0.1541, 0.1409, 0.7022], ["Ba", "2i", 0.331, 0.2015, 0.3154], ["Ba", "2i", 0.4584, 0.7683, 0.0822], ["Sr", "2i", 0.2566, 0.6667, 0.4834], ["In", "1a", 0, 0, 0]], "relaxed_in": "r²SCAN", "starting_structure": "a calculated one from the Alexandria database"}, "ground_state": {"method": "r²SCAN", "program": "dft", "energy_above_hull_meV_per_atom": 41, "magnetic_order": "antiferromagnetic"}, "notes_on_the_results": {"notes": ["The calculation in r²SCAN gave no ordering temperature. The response couldn't be completed, as happens where a moment dies on the finer mesh or the state is unstable, so there are no values.", "The remaining notes are on the crystal's structure and ground state.", "The crystal's relaxation began in space group C2/m with 11 atoms in the primitive cell, and didn't keep that symmetry.", "DFT often gives a metal weak moments that the real one lacks, so this one's may not be real."]}, "run_times": {"this_calculation": ["r²SCAN single point (22 atoms, 12 k-points, spin-polarised, light settings): 26 s on 16 vCPUs (AMD EPYC).", "r²SCAN single point with exchange couplings, stopped by an error (22 atoms, 84 k-points, spin-polarised): 27 min on 32 vCPUs (AMD EPYC).", "Together these used 14 vCPU-hours."]}}